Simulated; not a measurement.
{"material": "amorphous Sb₂₅Ge₁₉Se₅₆", "nominal_atomic_percent": {"Ge": 19.0, "Sb": 25.0, "Se": 56.0}, "how_its_cells_were_made": "A learned potential (a NEP) cooled 6 melts of about 100 atoms (starting temperature 1200 K) at 0.7 K/ps, under 0.3 GPa, and another, PET-MAD, annealed them. VASP, in r²SCAN+rVV10 without spin, then relaxed each glass's atoms and volume at 0 K. The melts were cooled under a load, which was chosen to bring six trial glasses near their measured densities. So fast a quench leaves more disorder than a real glass has, and the composition may really crystallise or unmix.", "cell": "Number 2 of 6. One cell's values scatter about the glass's.", "atoms_in_the_cell": {"Ge": 19, "Sb": 26, "Se": 57}, "structure": {"method": "A learned potential's quench, last relaxed in r²SCAN+rVV10 by our DFT code.", "cubic_cell_side_angstrom": 14.587, "positions_angstrom": {"Ge": [[10.84, 3.23, 14.47], [9.67, 10.09, 2.13], [0.72, 11.88, 9.9], [1.37, 1.01, 13.12], [12.76, 8.3, 0.33], [4.89, 7.04, 0.93], [3.76, 14.44, 0.18], [11.04, 3.15, 4.03], [5.24, 11.73, 6.01], [1.77, 2.43, 5.11], [3.83, 7.99, 7.08], [4.26, 9.49, 3.73], [13.73, 5.05, 5.72], [9.41, 1.94, 11.4], [1.47, 8.26, 1.84], [6.27, 5.52, 8.6], [3.69, 7.24, 10.53], [12.14, 9.77, 10.47], [1.8, 13.71, 6.41]], "Sb": [[0.92, 10.82, 13.61], [6.41, 7.03, 13.28], [12.76, 9.51, 3.77], [9.04, 7.97, 9.59], [1.85, 2.09, 9.12], [3.39, 11.19, 9.86], [9.04, 1.42, 0.85], [14.29, 1.84, 11.19], [6.1, 12.33, 1.76], [7.33, 13.53, 13.02], [8.47, 2.95, 3.22], [3.88, 2.5, 11.12], [7.49, 6.23, 6.23], [8.33, 12.68, 9.68], [14.46, 6.42, 8.82], [13.24, 10.67, 7.02], [5.06, 2.08, 4.36], [9.17, 11.0, 6.35], [10.62, 6.99, 13.9], [13.08, 12.39, 13.45], [6.19, 1.83, 9.44], [10.29, 3.67, 7.73], [0.23, 4.36, 14.38], [7.9, 5.6, 2.12], [8.04, 14.34, 4.73], [12.83, 1.52, 2.8]], "Se": [[2.83, 14.33, 8.59], [14.37, 12.87, 7.84], [5.88, 0.29, 6.08], [2.6, 10.09, 7.66], [4.63, 12.23, 14.17], [8.92, 8.63, 0.23], [13.09, 2.25, 0.23], [13.83, 13.32, 11.12], [2.65, 7.14, 0.1], [3.39, 0.11, 12.12], [5.29, 5.25, 2.43], [11.58, 5.37, 4.79], [9.93, 1.48, 9.15], [10.91, 3.67, 12.14], [11.22, 1.87, 6.05], [14.43, 9.62, 9.92], [2.83, 1.12, 3.45], [13.86, 4.03, 7.87], [2.43, 5.8, 9.06], [2.25, 2.8, 14.5], [6.03, 13.88, 9.95], [2.48, 7.92, 3.97], [7.39, 11.75, 4.46], [7.16, 2.57, 11.76], [4.47, 5.66, 12.1], [0.43, 4.08, 3.96], [8.43, 12.4, 0.53], [0.23, 1.08, 6.24], [7.52, 11.29, 11.74], [5.66, 9.15, 5.64], [12.23, 11.85, 4.93], [11.24, 11.12, 8.69], [10.88, 14.56, 2.04], [8.2, 5.61, 10.14], [9.53, 13.54, 6.81], [7.37, 10.74, 8.21], [12.14, 10.48, 1.36], [3.64, 11.73, 3.99], [14.39, 8.46, 13.23], [10.48, 8.36, 3.75], [14.58, 4.41, 11.83], [1.2, 10.61, 1.61], [8.01, 3.67, 6.53], [11.3, 10.69, 12.46], [11.11, 5.23, 1.2], [11.5, 7.48, 10.35], [6.18, 0.33, 2.15], [1.14, 13.87, 0.16], [3.08, 9.23, 11.64], [14.47, 7.23, 6.31], [9.55, 7.51, 7.08], [13.96, 7.12, 2.1], [5.65, 9.12, 1.85], [9.86, 14.41, 12.34], [7.75, 4.99, 14.13], [5.45, 7.96, 9.06], [3.57, 3.35, 6.3]]}}, "density": {"method": "The volume that VASP's r²SCAN+rVV10 gave after the learned potential's quench.", "known_error": "It was about 4% under the measured density in 32 chalcogenide glasses and films.", "g_per_cm3": 4.84}, "thermal_conductivity": {"method": "Calculated by the harmonic theory of Allen and Feldman, in r²SCAN+rVV10 without spin, by our plane-wave PAW DFT code. That relaxed the cell's atoms again at its volume, to 0.003 eV/Å, and found its force constants by perturbation theory, at 300 eV and Γ. They were interpolated to 4×4×4 wavevectors, with the long-ranged forces of the Born charges. A mode's diffusivity sums its couplings to the others by the heat flux, and we gave that sum's delta function a Gaussian's standard deviation of 0.35 meV, which is four spacings of the lower half of the modes. The modes have Bose–Einstein statistics, and the structure is frozen at every temperature. Anharmonicity, the long free paths of sound waves, any electrons' heat and a film's interfaces are left out.", "known_error": "It usually reads low, and it failed its check on changes. For about 35 chalcogenide glasses and films at room temperature, it gave a median of about 0.75 of the measured value, and 0.6 to 1.15 for eight in ten. Most bulk selenides read about 0.7, as did Ge₂Sb₂Te₅, the best-measured film, while one laboratory's films and two Te-rich glasses mostly read high. It followed the changes among bulk Ge–Ga–Se glasses, but among like tellurides it did worse than assuming none. Other temperatures are unchecked, and many such glasses soften or crystallise below 600 K.", "at_300_k_w_per_m_k": 0.143, "along_x_y_and_z_at_300_k_w_per_m_k": [0.142, 0.123, 0.165], "by_temperature_w_per_m_k": {"100 K": 0.13, "150 K": 0.137, "200 K": 0.141, "250 K": 0.142, "300 K": 0.143, "400 K": 0.144, "500 K": 0.145, "600 K": 0.145}}, "dielectric_response": {"method": "Perturbation theory in r²SCAN+rVV10 by our DFT code, on one shifted k-point, with the ions' part from the harmonic modes at Γ. One soft mode can dominate that part in a cell.", "known_error": "These weren't checked against measurements, and defect levels in a quenched cell's gap can inflate them. In 99 chalcogenide cells the electronic constant was a median 6% above that of a method in VASP, and the static one 9%.", "electronic_dielectric_constant": 9.24, "static_dielectric_constant": 17.3, "mean_born_charges_e": {"Ge": 2.31, "Sb": 2.26, "Se": -1.8}}, "run_times": ["r²SCAN+rVV10 relaxation, perturbation theory with a field and Allen–Feldman sums in our DFT code (102 atoms): 1,195 s on 16 vCPUs (AMD EPYC)."]}